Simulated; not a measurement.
{"formula": "Ba2GaZrTe5", "space_group": "Cmc2_1", "property": "band gap", "method": {"name": "HSE06, without phonons or spin–orbit coupling", "program": "dft", "known_error": "In our tests HSE06 left no gap in two magnets that are measured to have one of about 1 eV or more."}, "notes": ["The calculation keeps the crystal's symmetry, so it could miss a gap that needs orbitals or charges to order, or atoms to pair."], "caution": "The crystal's structure or ground state is in some doubt; see the notes after the results.", "structure": {"cell": {"a": 4.521, "b": 19.757, "c": 13.776}, "sites": [["Ba", "4a", 0, 0.121, 0], ["Ba", "4a", 0, 0.1298, 0.3777], ["Ga", "4a", 0, 0.4409, 0.2565], ["Zr", "4a", 0, 0.2065, 0.6725], ["Te", "4a", 0, 0.0512, 0.653], ["Te", "4a", 0, 0.2947, 0.0343], ["Te", "4a", 0, 0.3087, 0.3186], ["Te", "4a", 0, 0.35, 0.6868], ["Te", "4a", 0, 0.4983, 0.9232]], "relaxed_in": "r²SCAN+rVV10", "starting_structure": "a calculated one from the Alexandria database"}, "values": {"band_gap_eV": 0.0, "sizes_of_the_largest_moments_within_atomic_spheres_μB": {"Zr": 0.44}}, "ground_state": {"method": "r²SCAN+rVV10", "program": "dft", "energy_above_hull_meV_per_atom": 62, "band_gap_eV": 0.0, "band_gap_with_spin_orbit_eV": 0.0, "magnetic_order": "antiferromagnetic", "kind_of_order_is_decided_in_this_method": false}, "notes_on_the_results": {"notes": ["The remaining notes are on the crystal's structure and ground state.", "The magnetic order is undecided, since the lowest states are too close to rank with confidence. DFT often gives a metal weak moments that the real one lacks, so this one's may not be real."]}, "run_times": {"this_property": ["HSE06 single point with band energies (36 atoms, 4 k-points, bands at 10 k-points, spin-polarised): 4.7 min on 32 vCPUs (AMD EPYC)."]}}